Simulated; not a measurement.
{"formula": "BaAl2Si2O8", "space_group": "P-3", "property": "Seebeck coefficient against doping and temperature", "of": {"carriers": "electrons"}, "method": {"name": "Boltzmann equation at a constant relaxation time, on r²SCAN's bands with spin–orbit coupling", "program": "The DFT code and BoltzTraP2 26.3.1"}, "notes": ["BoltzTraP2 interpolated the bands from 125 k-points that symmetry leaves distinct, and misses further points near the edges by about 1 meV.", "Each mass is that of one parabolic band with as many electrons and the same conductivity or Seebeck coefficient.", "The values without an axis are for grains of all orientations side by side.", "While one sign of carrier conducts, the coefficient depends on how the relaxation time changes with energy, and not on its length. The second set of values has scattering in proportion to the density of states, which in doped crystals missed measurements by more, nearly always falling short, and sometimes had the wrong sign.", "The highest power factor is sought among the dopings of 10¹⁷ to 10²¹ per cm³ that give the coefficient the carriers' own sign, and leave the Fermi level within 0.5 eV of the gap.", "Doping only moves the Fermi level in the static crystal's bands, which is crude at 10²¹ per cm³. Phonon drag and polarons are left out, and whether the crystal can be so doped or so heated isn't calculated.", "The remaining notes are on the crystal's structure and ground state.", "The gap in r²SCAN is typically 20 to 30% too narrow, by our tests."], "caution": "Some of these results are doubtful; see the notes after them.", "structure": {"cell": {"a": 5.297, "c": 7.826}, "sites": [["Ba", "1a", 0, 0, 0], ["Al", "2d", "1/3", "2/3", 0.2953], ["Si", "2d", "1/3", "2/3", 0.7157], ["O", "2d", "1/3", "2/3", 0.5129], ["O", "6g", 0.0112, 0.4381, 0.7923]], "relaxed_in": "r²SCAN", "starting_structure": "a calculated one from the Materials Project"}, "values": {"net_doping_per_cm3": [1e+18, 1e+19, 1e+20, 1e+21], "seebeck_coefficient_microvolt_per_K": {"300 K": [-403, -213, -68, null], "600 K": [-494, -298, -124, null], "900 K": [-547, -350, -166, null]}, "seebeck_coefficient_with_scattering_by_density_of_states_microvolt_per_K": {"300 K": [-354, -170, -44, null], "600 K": [-445, -251, -87, null], "900 K": [-496, -300, -122, null]}, "seebeck_coefficient_by_axis_microvolt_per_K": {"a": {"300 K": [-403, -213, -68, null], "600 K": [-493, -298, -124, null], "900 K": [-546, -350, -165, null]}, "c": {"300 K": [-404, -213, -68, null], "600 K": [-494, -298, -124, null], "900 K": [-547, -350, -166, null]}}, "conductivity_over_relaxation_time_1e18_per_ohm_m_s": {"300 K": [0.056, 0.56, 5.3, null], "600 K": [0.054, 0.54, 5.2, null], "900 K": [0.053, 0.53, 5.1, null]}, "conductivity_over_relaxation_time_by_axis_1e18_per_ohm_m_s": {"a": {"300 K": [0.057, 0.56, 5.4, null], "600 K": [0.055, 0.55, 5.3, null], "900 K": [0.053, 0.53, 5.2, null]}, "c": {"300 K": [0.054, 0.54, 5.2, null], "600 K": [0.053, 0.53, 5.1, null], "900 K": [0.051, 0.51, 5.0, null]}}, "fermi_level_above_the_conduction_band_bottom_eV": {"300 K": [-0.06, 0.01, 0.15, null], "600 K": [-0.17, -0.04, 0.14, null], "900 K": [-0.3, -0.12, 0.11, null]}, "conductivity_mass_in_electron_masses": {"300 K": [0.5, 0.51, 0.53, null], "600 K": [0.52, 0.52, 0.54, null], "900 K": [0.53, 0.54, 0.55, null]}, "seebeck_mass_in_electron_masses": {"300 K": [0.5, 0.5, 0.5, null], "600 K": [0.5, 0.5, 0.51, null], "900 K": [0.5, 0.5, 0.51, null]}, "highest_power_factor_over_relaxation_time_1e10_W_per_m_K2_s": {"300 K": 2.9, "600 K": 8.1, "900 K": 14}, "doping_at_that_power_factor_per_cm3": {"300 K": 3e+19, "600 K": 8e+19, "900 K": 1e+20}, "seebeck_coefficient_at_that_power_factor_microvolt_per_K": {"300 K": -130, "600 K": -136, "900 K": -139}, "gap_of_these_bands_eV": 5.58}, "ground_state": {"method": "r²SCAN", "program": "dft", "energy_above_hull_meV_per_atom": 0, "magnetic_order": "none"}, "notes_on_the_results": {"notes": ["The bands have a gap of 5.58 eV, against a gap of 5.58 eV without spin–orbit coupling.", "Within 0.3 eV of their bottom, the conduction bands have minima at Γ (one valley).", "A null Seebeck coefficient at one doping is where the Fermi level would lie over 0.5 eV beyond the gap, which wasn't calculated."], "on_the_method": {"known_error": "In our only tests with gaps over 1 eV in r²SCAN, on three oxides and TiCoSb, whose gaps reach 2.2 eV, it fell short of all 14 measured coefficients, typically by a third."}}, "run_times": {"this_property": ["r²SCAN+SOC single point with band energies, 3 runs (13 atoms, 48 k-points): from 10 s (bands at 28 k-points) to 17 s (bands at 95 k-points) on 16 vCPUs (AMD EPYC), summing to 41 s.", "BoltzTraP2, band interpolation and Boltzmann transport (13 atoms, 9 bands, 125 irreducible k-points): 6 s on 4 vCPUs (AMD EPYC).", "BoltzTraP2, band interpolation and search for valleys (13 atoms, 9 bands, 125 irreducible k-points): 5 s on 4 vCPUs (AMD EPYC).", "Together these used 12 vCPU-minutes."]}}